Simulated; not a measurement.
{"formula": "Ti4CuAlC2", "space_group": "P-6m2", "property": "relaxed structure and formation energy", "method": {"name": "r²SCAN", "program": "dft", "known_error": "On alloys and other crystals with few anions or none in our tests, it missed measured formation enthalpies by 0.05 eV per atom and volumes by 1.5% on average. Its competing phases and elements may have used any of our builds. Put on one zero, their energies agreed within 0.13 meV per atom in nine of ten, but about one magnetic run in fifty ended in another state."}, "notes": ["A learned potential took the relaxation's first steps, and DFT finished it. No distortion of lower symmetry was looked for, except any that an order of spins or orbitals brings, so the crystal may be unstable against one.", "The hull is built from a list of measured and predicted phases of these elements, in the same method. Most of those were relaxed by a learned potential and then loosely by DFT, which in a few left the potential's cell as it was.", "In our tests the cohesive energies of 22 transition metals missed by 0.4 eV per atom on average, and a compound carries its elements' errors in proportion.", "The states at the Fermi level are averaged over about 0.1 eV.", "A label such as Ti1 counts that element's sites, in the structure's order.", "Our list of phases has no other structure of this formula, so none was compared."], "caution": "Some of these results are doubtful; see the notes after them.", "values": {"formation_energy_eV_per_atom": -0.623, "energy_above_hull_meV_per_atom": 95, "cohesive_energy_eV_per_atom": 5.8, "band_gap_eV": 0.0, "states_at_fermi_level_per_eV_per_atom": 0.52, "unenhanced_sommerfeld_coefficient_mJ_per_K2_per_mol_of_atoms": 1.23, "density_g_per_cm3": 4.74, "volume_Å3_per_atom": 13.39, "magnetic_order": "ferromagnetic", "kind_of_order_is_decided_in_this_method": false, "net_moment_μB_per_formula_unit": 0.62, "dimensions_of_bonding": 3, "is_polar": false, "nearest_neighbours_Å": {"Ti–C": 2.1, "Ti–Cu": 2.74, "Ti–Al": 2.88}, "neighbours": {"Ti1": "3 C at 2.10 Å, 3 Al at 2.88 Å and 9 Ti (3 at 2.92 and 6 at 3.03 Å)", "Ti2": "3 C at 2.11 Å, 3 Cu at 2.74 Å and 9 Ti (3 at 2.92 and 6 at 3.03 Å)", "Cu": "6 Ti at 2.74 Å and 6 Cu at 3.03 Å [anticuboctahedron]", "Al": "6 Ti at 2.88 Å and 6 Al at 3.03 Å [anticuboctahedron]", "C": "6 Ti (3 at 2.10 and 3 at 2.11 Å) [CTi₆ octahedron]"}, "lowest_mixture_of_other_formulas": [{"formula": "Ti3C2", "space_group": "Fddd", "share_of_atoms": 0.5, "formation_energy_eV_per_atom": -0.903, "structure_is_from": "Alexandria"}, {"formula": "Ti3CuAl2C", "space_group": "Fd-3m", "share_of_atoms": 0.35, "formation_energy_eV_per_atom": -0.644, "structure_is_by_analogy": true}, {"formula": "Ti2Cu3Al", "space_group": "P6_3/mmc", "share_of_atoms": 0.15, "formation_energy_eV_per_atom": -0.276, "structure_is_from": "Alexandria"}], "energy_above_that_mixture_meV_per_atom": 95}, "structure": {"cell": {"a": 3.032, "c": 13.452}, "sites": [["Ti", "2g", 0, 0, 0.3302], ["Ti", "2h", "1/3", "2/3", 0.1565], ["Cu", "1a", 0, 0, 0], ["Al", "1d", "1/3", "2/3", 0.5], ["C", "2i", "2/3", "1/3", 0.2442]], "relaxed_in": "r²SCAN", "before_relaxation": {"source": "a calculated one from the Open Quantum Materials Database", "space_group": "P-6m2", "cell": {"a": 3.04, "c": 13.531}, "sites": [["Ti", "2g", 0, 0, 0.3321], ["Ti", "2h", "1/3", "2/3", 0.1588], ["Cu", "1a", 0, 0, 0], ["Al", "1d", "1/3", "2/3", 0.5], ["C", "2i", "2/3", "1/3", 0.246]]}}, "notes_on_the_results": {"notes": ["Through its 3 C, each Ti shares edges with 3 Ti, and corners with 9 Ti (Ti–C–Ti 92 to 179°). That count leaves out Cu and Al.", "The formation energy is relative to ω-Ti (lower in r²SCAN than its usual form), fcc Cu, fcc Al and graphite.", "The magnetic order is undecided, since a rougher run with opposed spins, which are slight within the atomic spheres, ended near or below parallel spins and wasn't followed up. DFT often gives a metal weak moments that the real one lacks, so this one's may not be real."]}, "run_times": {"relaxation_and_ground_state": ["The learned potential PET-MAD, first guess at the structure, which DFT may not use (8 atoms): 13 s on 4 vCPUs (AMD EPYC).", "r²SCAN single point, 9 runs (8 atoms): from 6 s (507 k-points, light settings) to 46 s (784 k-points, spin-polarised, light settings) on 4 vCPUs, summing to 3.8 min.", "r²SCAN single point, 3 runs (16 atoms, spin-polarised, light settings): from 24 s (338 k-points) to 80 s (392 k-points) on 16 vCPUs (Intel Xeon), summing to 3.0 min.", "r²SCAN relaxation, 2 runs (8 atoms): 14 s (432 k-points, spin-polarised, 6 steps) and 16 s (1,024 k-points, 4 steps) on 16 vCPUs (Intel Xeon).", "r²SCAN single point with band energies (8 atoms, 1,024 k-points, bands at 174 k-points, spin-polarised): 44 s on 16 vCPUs (Intel Xeon).", "Together these used 83 vCPU-minutes."]}}